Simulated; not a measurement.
{"formula": "CuAuSe4", "space_group": "P2_1/m", "property": "band gap under pressure", "method": {"name": "r²SCAN, from cells of slightly less and more volume with the shape and atoms relaxed, at 0 K", "program": "dft", "known_error": "In our tests of r²SCAN on nine mostly stiff crystals without moments, the gap's dE/d ln V was on average 1.0 eV from the measured one and its dE/dP 7 meV per GPa, though a soft crystal's error per GPa can be many times that."}, "notes": ["The slopes leave out spin–orbit coupling, which can change them.", "The remaining notes are on the crystal's structure and ground state.", "r²SCAN puts Cu's and Ag's filled d levels too high, so such a compound's gap is typically 0.6 to 1.1 eV too narrow, and can close."], "structure": {"cell": {"a": 4.488, "b": 7.453, "c": 8.124, "beta": 93.62}, "sites": [["Cu", "2e", 0.4605, 0.25, 0.3385], ["Au", "2a", 0, 0, 0], ["Se", "2e", 0.5676, 0.25, 0.632], ["Se", "2e", 0.6541, 0.25, 0.0675], ["Se", "4f", 0.1038, 0.4995, 0.3054]], "relaxed_in": "r²SCAN", "starting_structure": "a measured one from the Crystallography Open Database"}, "values": {"gap_slope_with_pressure_meV_per_GPa": -81.3, "gap_slope_with_log_volume_eV": 2.61, "least_direct_gap_slope_with_log_volume_eV": 1.1, "hydrostatic_bulk_modulus_GPa": 32.1}, "ground_state": {"method": "r²SCAN", "program": "dft", "energy_above_hull_meV_per_atom": 0, "band_gap_eV": 0.11, "band_gap_with_spin_orbit_eV": 0.13, "magnetic_order": "none"}, "notes_on_the_results": {"notes": ["With 1% less and more volume (steps of 0.01 in ln V), and the shape and atoms relaxed, the pressure changes by +0.33 and −0.31 GPa, which is a bulk modulus of 32.1 GPa. Each 1% of volume changes a by 0.85%, b by 0.08% and c by 0.07%, and the angles too.", "The r²SCAN gap changes by −26 meV when squeezed and by +26 meV when stretched, so dE/d ln V is 2.61 eV and dE/dP is −81.3 meV per GPa.", "The least direct gap changes by −11 meV when squeezed and by +11 meV when stretched, so its dE/d ln V is 1.10 eV and its dE/dP is −34.2 meV per GPa."]}, "run_times": {"this_property": ["r²SCAN relaxation in a fixed cell, 7 runs (12 atoms, 160 k-points): from 16 s (1 step) to 31 s (6 steps) on 16 vCPUs (AMD EPYC), summing to 2.9 min.", "r²SCAN single point with band energies, 3 runs (12 atoms, 90 k-points, bands at 165 k-points): 11 to 16 s each on 16 vCPUs (AMD EPYC), summing to 40 s.", "Together these used 57 vCPU-minutes."]}}